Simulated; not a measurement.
{"formula": "Sc3In7", "space_group": "C2/m", "property": "relaxed structure and formation energy", "method": {"name": "r²SCAN", "program": "dft", "known_error": "On alloys and other crystals with few anions or none in our tests, it missed measured formation enthalpies by 0.05 eV per atom and volumes by 1.5% on average. Its competing phases and elements may have used any of our builds. Put on one zero, their energies agreed within 0.13 meV per atom in nine of ten, but about one magnetic run in fifty ended in another state."}, "notes": ["A learned potential took the relaxation's first steps, and DFT finished it. No distortion of lower symmetry was looked for, except any that an order of spins or orbitals brings, so the crystal may be unstable against one.", "The hull is built from a list of measured and predicted phases of these elements, in the same method. Most of those were relaxed by a learned potential and then loosely by DFT, which in a few left the potential's cell as it was.", "In our tests the cohesive energies of 22 transition metals missed by 0.4 eV per atom on average, and a compound carries its elements' errors in proportion.", "The states at the Fermi level are averaged over about 0.1 eV.", "A label such as Sc1 counts that element's sites, in the structure's order.", "The formation energy is relative to hcp Sc (ferromagnetic in r²SCAN, unlike the real metal; the moments lower that metal by about 40 meV per Sc atom) and tetragonal In.", "Our list of phases has no other structure of this formula, so none was compared."], "values": {"formation_energy_eV_per_atom": -0.429, "energy_above_hull_meV_per_atom": 10, "cohesive_energy_eV_per_atom": 3.32, "band_gap_eV": 0.0, "states_at_fermi_level_per_eV_per_atom": 0.51, "unenhanced_sommerfeld_coefficient_mJ_per_K2_per_mol_of_atoms": 1.2, "density_g_per_cm3": 6.87, "volume_Å3_per_atom": 22.68, "magnetic_order": "none", "dimensions_of_bonding": 3, "is_polar": false, "nearest_neighbours_Å": {"Sc–In": 3.06, "In–In": 3.08}, "neighbours": {"Sc1": "12 In at 3.09 to 3.40 Å [cuboctahedron]", "Sc2": "10 In at 3.06 to 3.31 Å and 2 Sc at 3.39 Å [cuboctahedron]", "In1": "4 Sc (2 at 3.06 and 2 at 3.15 Å) and 8 In (4 at 3.15 and 4 at 3.24 Å) [cuboctahedron]", "In2": "7 In (4 at 3.09, 1 at 3.21 and 2 at 3.33 Å) and 5 Sc at 3.12 to 3.40 Å [cuboctahedron]", "In3": "5 Sc (2 at 3.07, 2 at 3.23 and 1 at 3.31 Å) and 7 In at 3.08 to 3.30 Å [cuboctahedron]", "In4": "8 In at 3.08 to 3.33 Å and 4 Sc at 3.09 Å [cuboctahedron]"}, "lowest_mixture_of_other_formulas": [{"formula": "ScIn2", "space_group": "Cmmm", "share_of_atoms": 0.6, "formation_energy_eV_per_atom": -0.467, "structure_is_from": "the Materials Project"}, {"formula": "ScIn3", "space_group": "Pm-3m", "share_of_atoms": 0.4, "formation_energy_eV_per_atom": -0.396, "structure_is_from": "the Materials Project"}], "energy_above_that_mixture_meV_per_atom": 10}, "structure": {"cell": {"a": 16.504, "b": 4.421, "c": 6.305, "beta": 99.59}, "sites": [["Sc", "2a", 0, 0, 0], ["Sc", "4i", 0.1882, 0, 0.5992], ["In", "2c", 0, 0, 0.5], ["In", "4i", 0.2085, 0, 0.1159], ["In", "4i", 0.3917, 0, 0.7042], ["In", "4i", 0.4056, 0, 0.198]], "relaxed_in": "r²SCAN", "before_relaxation": {"source": "a calculated one from the Alexandria database", "space_group": "C2/m", "cell": {"a": 16.62, "b": 4.444, "c": 6.336, "beta": 99.44}, "sites": [["Sc", "2a", 0, 0, 0], ["Sc", "4i", 0.1891, 0, 0.6008], ["In", "2c", 0, 0, 0.5], ["In", "4i", 0.2081, 0, 0.1176], ["In", "4i", 0.392, 0, 0.702], ["In", "4i", 0.4051, 0, 0.1967]]}}, "notes_on_the_results": {"notes": ["The relaxed crystal is itself among the listed phases, one from Alexandria.", "No lower state came from starting with parallel or opposed spins."]}, "run_times": {"relaxation_and_ground_state": ["The learned potential PET-MAD, first guess at the structure, which DFT may not use (10 atoms): 15 s on 4 vCPUs (AMD EPYC).", "r²SCAN single point, 4 runs (10 atoms): from 14 s (162 k-points, light settings) to 23 s (48 k-points, spin-polarised) on 4 vCPUs (AMD EPYC), summing to 72 s.", "r²SCAN single point, 9 runs: from 9 s (10 atoms, 162 k-points, spin-polarised, light settings) to 27 s (20 atoms, 96 k-points, spin-polarised, light settings) on 16 vCPUs (AMD EPYC), summing to 1.9 min.", "r²SCAN relaxation, 2 runs (10 atoms): 11 s (196 k-points, 5 steps) and 16 s (392 k-points, 4 steps) on 16 vCPUs (AMD EPYC).", "r²SCAN single point with band energies (10 atoms, 200 k-points, bands at 316 k-points): 17 s on 16 vCPUs (AMD EPYC).", "Together these used 48 vCPU-minutes."]}}